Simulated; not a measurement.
{"formula": "MnAuO3", "space_group": "P2_1/m", "property": "magnetic ground state among collinear orders", "method": {"name": "r²SCAN+U (U = 1.7 eV on Mn)", "program": "dft", "known_error": "On oxides and halides with a U in our tests, it told rightly whether a magnet has a net moment or is an antiferromagnet in 158 of 184, missed measured ordered moments by 0.3 μB on average, and gave an order to 10 of 11 that really have none. Its competing phases and elements may have used one too. Put on one zero, their energies agreed within 0.13 meV per atom in nine of ten, but about one magnetic run in fifty ended in another state."}, "notes": ["The moments are spins alone, and a site's is that within a sphere whose radius is about 0.4 of its atom's shortest bond.", "A label such as O1 counts that element's sites, in the structure's order.", "The values with spin–orbit coupling rest on a further run, with no atom moved and the spins started along c. All the others leave it out.", "In our tests on oxides, the gap in r²SCAN with a U missed measured ones by 0.5 eV on average, and was about as often too wide as too narrow."], "caution": "Some of these results are doubtful; see the notes after them.", "values": {"magnetic_order": "antiferromagnetic", "kind_of_order_is_decided_in_this_method": true, "net_moment_μB_per_formula_unit": 0.0, "site_moments_μB": {"Mn": [3.29, -3.29], "O1": [0.06, -0.06]}, "with_spin_orbit": {"sizes_of_spin_moments_μB": {"Mn": 3.29}}, "without_it_on_the_same_k_points": {"sizes_of_spin_moments_μB": {"Mn": 3.29}}, "list_of_orders": [{"order": "the ground state's order (spins opposed in all of the Mn–Mn pairs at 3.00 Å, none at 4.48 Å and all at 4.93 Å)", "energy_meV_per_magnetic_atom": -27}, {"order": "spins opposed in all of the Mn–Mn pairs at 3.00 Å, all at 4.48 Å and all at 4.93 Å", "energy_meV_per_magnetic_atom": -26}, {"order": "spins opposed in all of the Mn–Mn pairs at 3.00 Å, all at 4.48 Å and none at 4.93 Å", "energy_meV_per_magnetic_atom": -23}, {"order": "spins opposed in all of the Mn–Mn pairs at 3.00 Å, none at 4.48 Å and none at 4.93 Å", "energy_meV_per_magnetic_atom": -21}, {"order": "parallel spins", "energy_meV_per_magnetic_atom": 0}]}, "structure": {"cell": {"a": 4.47, "b": 5.939, "c": 4.942, "beta": 97.15}, "sites": [["Mn", "2e", 0.4692, 0.25, 0.5297], ["Au", "2a", 0, 0, 0], ["O", "2e", 0.249, 0.25, 0.8805], ["O", "4f", 0.2681, 0.5047, 0.3501]], "relaxed_in": "r²SCAN+U (U = 1.7 eV on Mn)", "starting_structure": "a calculated one from the Alexandria database"}, "ground_state": {"method": "r²SCAN+U", "program": "dft", "energy_above_hull_meV_per_atom": 72}, "notes_on_the_results": {"notes": ["By their coarse meshes of k-points, the list's energies can be several meV off.", "Spins are opposed in all of the Mn–Mn pairs at 3.00 Å.", "This is the lowest state found from 12 collinear starts. The list's distances and energies, per Mn, are from rougher runs with fewer k-points, on the structure relaxed from parallel spins. With the two compared states relaxed and with the full k-points, this state lies 29 meV per Mn below parallel spins. The list leaves out further states, from −18.9 up.", "The electrons with a U may settle in several states, and this is the lowest that a search found in this cell."]}}